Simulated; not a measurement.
{"step": "MoF6* → MoF5* + F*", "face": "hexagonal MoSi₂(10-11)", "about": "Part of a network of reactions for the thermal atomic layer deposition of MoSi2 on itself. The slab was cut from the crystal at rev-vdW-DF2's lattice (a = 4.612, c = 6.600 Å), and is 6.8 Å thick, with its lowest 45% of atoms held and Si outermost. In rev-vdW-DF2 it had the lowest surface energy, by only 0.7%, of 24 endings of 6 low-index faces that aren't polar, each in its smallest cell, at chemical potentials midway between those of the film's equilibria with its two neighbouring solids. In rev-vdW-DF2's tests of this slab with Cl, CO and an adatom, a finer k-mesh than the energies' moved an energy of adsorption by up to 0.02 eV (1.5%), a wider cell (where the site was the same) by 0.02 eV (1.3%), and more held layers by 0.03 eV (2.0%), where the percentages are of those energies' mean size. The solid MoSi2 of a cycle's reactions is the usual form, against which this one's static energy is +0.028 eV an atom in rev-vdW-DF2. The film is taken to be this form of the crystal, though it may grow in another, or be amorphous.", "method": "Plane-wave PAW DFT in our DFT code. rev-vdW-DF2 made the structures and vibrations, from starts that learned potentials proposed, and r²SCAN+rVV10, optB88-vdW and RPBE are single points on those structures. optB88-vdW is close kin to rev-vdW-DF2, so their agreement shows little, and RPBE has no dispersion, so it binds large fragments too weakly. A star marks what is adsorbed. Each fragment is alone in its cell on a clean face, where a film that grows is crowded and rough. Energies are electronic, with no zero-point energy unless they say so. The slab is Mo18Si42, with its lowest 27 atoms held, in a cell of 1.07 nm² by 25 Å, with a dipole correction. Its k-mesh is 2×2 shifted for structures and 3×3 for energies, which are extrapolated from a Gaussian smearing of 0.2 eV. Each energy had a search for lower electronic states. rev-vdW-DF2's also tested for a magnet, and the other methods have spin only where it found one. Wavenumbers are with the slab held still, so by the reduced mass the stretch of a bond to one of its atoms is too low, by up to about half where that atom is much the lighter. Reactants and products are each at their lowest found, and apart, from runs that aren't among those timed here. For a metal complex that any cycle doses, a whole silane, H2, O2, O3 and N2O, that is only among the forms in which it lands from the gas. Free molecules and solids were relaxed in rev-vdW-DF2 too, in cells and meshes of their own, and each method has one cutoff for them and the slab. Atoms count as bonded within 1.22 times the sum of their covalent radii plus 0.1 Å, and hollows of different stacking aren't told apart.", "search": "The learned potential PET-MAD began 18 scans and 40 guesses with the bonds half made, and refined the lowest, which it also tried at 24 other places. Another learned potential climbed from 32 copies of the lowest tops. DFT tried 2 of the lowest paths, and a lower one may exist. Moves between sites and conformers are taken to be faster than the step. One calculator jumped between all these structures, which is the likely cause of any warning on its trajectory's energy.", "known_errors": ["Against 15 barriers of small molecules on Ru, Rh, Ir and NiAl, derived from measurements (three are those of functionals that match molecular beams, one of them RPBE), the mean absolute error was 0.41 eV (46% of the mean size) in rev-vdW-DF2, 0.50 (55%) in r²SCAN+rVV10, 0.35 (39%) in optB88-vdW and 0.16 (18%) in RPBE. On average rev-vdW-DF2 put the 7 from the gas 0.56 eV (77%) too low, the 5 splittings on the surface 0.29 eV (31%) too low and the 3 recombinations 0.28 eV (22%) too high. In rev-vdW-DF2, 29 differences between them of over 0.2 eV (0.87 on average) were 58% off, and 86% had the right sign. So rev-vdW-DF2 missed our pass mark (0.2 eV and 25%, with differences under 50% off and 85% right in sign). RPBE met it. Trends between faces are barely tested. No measured case had a halogen, a precursor or a large ligand, or was on Mo or a silicide.", "In all 26 whole reactions that were checked against tabulated enthalpies (of metal halides, carbonyls and RuO₄), all four methods put the way from the gaseous precursor to the film too far uphill, by a mean 1.6 to 1.9 eV a molecule (47% to 57% of the mean size). Their spread doesn't show this error, and how it's shared among the steps is unknown.", "A random 162 steps were searched again on PET-MAD alone, about three times as hard and from another seed. In rev-vdW-DF2 its top was over 0.1 eV lower (about 14% of a typical barrier) in 24, and that much higher in 11. Only 10 of the lower ones were converged saddles that lead to the products, and those were at most 0.5 eV lower.", "As a test of the program alone, VASP made r²SCAN+rVV10 single points on the same structures for 1099 steps of smaller fragments without spin. Its barriers differed from our DFT code's by a mean 0.004 eV (0.6% of their mean size), and by at most 0.03."], "outcome": "The top is a saddle that was converged on DFT's forces, with a negative curvature along its mode. DFT relaxations from its two sides gave the structures before and after it. Those could stop at 0.05 eV/Å, so either may be a shelf and no true minimum.", "top_above_the_reactants_eV": {"rev-vdW-DF2": 0.5, "r²SCAN+rVV10": 0.73, "optB88-vdW": 0.62, "RPBE": 0.85, "range": "0.35 eV, 52% of their mean size (0.23 eV without RPBE)"}, "top_above_the_free_molecule_eV": {"rev-vdW-DF2": -1.32, "r²SCAN+rVV10": -1.94, "optB88-vdW": -1.52, "RPBE": -0.1, "range": "1.84 eV, 151% of their mean size (0.62 eV without RPBE)", "signs": "agree"}, "reaction_energy_eV": {"rev-vdW-DF2": -0.92, "r²SCAN+rVV10": -0.95, "optB88-vdW": -0.8, "RPBE": -0.5, "range": "0.45 eV, 57% of their mean size (0.15 eV without RPBE)", "signs": "agree"}, "rates": {"about": "By transition-state theory, at kT/h over the highest in free energy of the top and the two sides, with no tunnelling, diffusion or count of equivalent paths. Where two fragments meet, a constant is per site, and is to be multiplied by both coverages. The adsorbate's atoms vibrate harmonically on a rigid slab, with imaginary modes and those under 50 cm⁻¹ raised to that, which understates the entropy of what is loosely bound.", "°C": [200, 300, 400], "forward": {"rev-vdW-DF2_zero_point_change_to_the_top_eV": 0.01, "rev-vdW-DF2_prefactor_over_the_top_at_300_°C_per_s": "6.9e+11", "log10_rate_constant_per_s": {"rev-vdW-DF2": [6.4, 7.3, 8.0], "r²SCAN+rVV10": [3.9, 5.2, 6.2], "optB88-vdW": [5.1, 6.3, 7.1], "RPBE": [2.7, 4.3, 5.4], "range": [3.7, 3.0, 2.6], "range_without_RPBE": [2.5, 2.1, 1.8]}}, "backward": {"rev-vdW-DF2_zero_point_change_to_the_top_eV": 0.0, "rev-vdW-DF2_prefactor_over_the_top_at_300_°C_per_s": "1.7e+13", "log10_rate_constant_per_s": {"rev-vdW-DF2": [-1.9, 0.7, 2.6], "r²SCAN+rVV10": [-4.7, -1.5, 0.7], "optB88-vdW": [-1.9, 0.8, 2.6], "RPBE": [-1.1, 1.4, 3.2], "range": [3.6, 2.9, 2.5], "range_without_RPBE": [2.8, 2.3, 1.9]}}, "from_the_gas": {"about": "Of an ideal gas that is trapped at every collision, and then either leaves or takes this step, on 15 sites a nm².", "collisions_per_site_and_s_at_10_Pa": [5600.0, 5100.0, 4700.0], "log10_chance_per_collision": {"rev-vdW-DF2": [0.0, 0.0, 0.0], "r²SCAN+rVV10": [0.0, 0.0, 0.0], "optB88-vdW": [0.0, 0.0, 0.0], "RPBE": [-3.0, -3.0, -3.0], "range": [3.0, 3.0, 3.0], "range_without_RPBE": [0.0, 0.0, 0.0]}}}, "in_rev-vdW-DF2": {"apart": {"MoF6*": "F to 1 Si (×2); F to 1 Mo", "MoF5*": "Mo to 2 Mo and 2 Si; F to 1 Si (×3); F to 1 Mo", "F*": "F to 1 Si"}, "along_the_path": {"before": {"eV_against_the_top_on_the_structures_mesh": -0.3, "parting_Mo1–F4_Å": 2.34, "bonded": "Mo to 1 Mo and 1 Si; F to 1 Si (×2); F to 1 Mo and 1 Si"}, "top": {"eV_against_the_top_on_the_structures_mesh": 0.0, "parting_Mo1–F4_Å": 2.96, "bonded": "Mo to 1 Mo and 1 Si; F to 1 Si (×3)"}, "after": {"eV_against_the_top_on_the_structures_mesh": -1.48, "parting_Mo1–F4_Å": 3.98, "bonded": "Mo to 1 Mo and 2 Si; F to 1 Si (×4)"}}, "at_the_top": {"bonds_to_the_slab_Å": {"Mo1–Si(s)": [2.87], "Mo1–Mo(s)": [2.92], "F2–Si(s)": [1.74], "F4–Si(s)": [1.64], "F6–Si(s)": [1.71]}, "own_bonds_Å": {"Mo1–F2": 2.23, "Mo1–F3": 1.88, "Mo1–F5": 1.85, "Mo1–F6": 2.27, "Mo1–F7": 1.9}, "bader_charge_e": -2.32, "bader_charges_e": {"Mo1": 1.97, "F2": -0.83, "F3": -0.54, "F4": -0.88, "F5": -0.57, "F6": -0.86, "F7": -0.61}, "work_function_eV": {"clean": 5.07, "with_it": 5.76}, "d_band_centre_of_the_bonded_atoms_when_clean_eV": -0.1, "moment_of_the_cell_μB": 0.7, "largest_move_of_a_slab_atom_Å": 0.86, "wavenumbers_cm-1": "46i 58 74 77 101 108 128 163 166 194 216 233 257 277 321 446 483 538 597 623 640", "structure_Å": "Mo1 0.00 0.00 1.53; F2 2.04 0.81 1.12; F3 -0.94 -0.89 2.88; F4 -1.05 -2.73 1.06; F5 -0.06 1.65 2.37; F6 -2.24 0.16 1.24; F7 1.25 -1.38 1.87; Mo(s) -0.53 1.05 -1.14; Si(s) 1.91 0.42 -0.57; Si(s) -1.44 -3.06 -0.49; Si(s) -3.47 -0.46 0.22"}}, "notes": ["MoF6* is taken as it lands from the gas, with no full bond from its Mo to the slab. A form with one may be much lower, and may be the one in which it lands on another face."], "notes_on_the_results": {"doubts": ["MoF6* moves an atom of the slab by 1.3 Å, so it doesn't simply lie on the face as that was cut.", "MoF5* moves an atom of the slab by 1.09 Å, so it doesn't simply lie on the face as that was cut.", "The top moves an atom of the slab by 0.86 Å, so it doesn't simply lie on the face as that was cut."]}, "run_times": ["a search for a fragment's poses with the learned potential PET-MAD (67 atoms): 687 s on 16 vCPUs (Intel Xeon).", "a search for a step's saddles with the learned potential PET-MAD (67 atoms): 1,208 s on 16 vCPUs (Intel Xeon).", "rev-vdW-DF2 search for a saddle and its ends in our DFT code, with the learned potential PET-MAD choosing the steps (67 atoms): 1,125 s on 16 vCPUs (AMD EPYC).", "rev-vdW-DF2 relaxation of a slab in our DFT code (60 atoms): 35 s on 16 vCPUs (Intel Xeon).", "rev-vdW-DF2 single point on a slab in our DFT code, with a search for lower electronic states, 3 runs (60 to 67 atoms): 21 to 401 s each on 16 vCPUs (AMD EPYC, Intel Xeon).", "r²SCAN+rVV10 single point on a slab in our DFT code, with a search for lower electronic states, 2 runs (60 to 67 atoms): 94 to 368 s each on 16 vCPUs (Intel Xeon).", "optB88-vdW single point on a slab in our DFT code, with a search for lower electronic states, 2 runs (60 to 67 atoms): 38 to 294 s each on 16 vCPUs (Intel Xeon).", "RPBE single point on a slab in our DFT code, with a search for lower electronic states, 2 runs (60 to 67 atoms): 33 to 93 s each on 16 vCPUs (AMD EPYC, Intel Xeon).", "searches for saddles and their ends with a learned potential, and not DFT (67 atoms): 33 s on one shared H100.", "rev-vdW-DF2 force constants of an adsorbate by finite differences in our DFT code, 2 runs (67 atoms): 201 to 1,697 s each on 16 vCPUs (AMD EPYC, Intel Xeon)."]}